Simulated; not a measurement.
{"formula": "Mg2Ga7", "space_group": "P-31m", "property": "orbital make-up of the electronic states", "method": {"name": "r²SCAN, with Löwdin's projections of the states", "program": "our DFT code", "known_error": "In our tests on 61 crystals, our DFT code and VASP agreed within 0.05 eV on a centre and 1 point on a share nine times in ten, but another choice of orbitals often changes a share by 10 to 60% of itself, and typically moves a centre by 0.1 eV, or by 0.3 for an early metal's d and 0.7 for a metal's p."}, "notes": ["Our DFT code projects the states on free atoms' orbitals, made orthogonal by Löwdin's method, and our own script averages over energy, so counts and shares are approximate.", "A shell's centre is the mean energy of the middle 80% of its filled states, over all its element's atoms, and its marks are the means around their 10% and 90% points. Its count includes its share of the bonds, so a formally empty shell has one too.", "Energies are from the Fermi level, and states are counted down to −17 eV. A shell may have gaps between its marks, so its centre is a mean and needn't be a level. Weight in a distant band can pull a mark far out, and the centre too.", "Densities of states are of both spins, and are converged to about 5%, except beside narrow peaks and in dips. Those at the Fermi level are averaged over about 0.1 eV, so beside a steep edge they take in its tail.", "The rest of the states lies in shells that aren't named, such as most elements' outer s, or in no orbital, as between the atoms. Most metals' empty p shells aren't projected on, so their neighbours' counts and shares take in part of that weight."], "values": {"filled_shells": {"Ga 4s": {"electrons_per_atom": 1.3, "centre_eV": -5.73, "lower_mark_eV": -9.8, "upper_mark_eV": -1.4}, "Ga 4p": {"electrons_per_atom": 2.1, "centre_eV": -3.78, "lower_mark_eV": -8.6, "upper_mark_eV": -0.7}}, "states_at_the_fermi_level_per_eV_per_atom": 0.32, "mean_states_per_eV_per_atom_in_ranges_from_the_fermi_level": {"−1.5 to 0 eV": 0.34, "−0.3 to 0 eV": 0.31, "0 to 0.3 eV": 0.33, "0 to 1.5 eV": 0.37}, "shares_at_the_fermi_level_percent": {"Ga 4p": 67, "Ga 4s": 25, "the rest": 9}, "states_at_the_fermi_level_per_eV_per_atom_of_its_element": {"Ga 4s": 0.1, "Ga 4p": 0.28}}, "structure": {"cell": {"a": 5.647, "c": 6.11}, "sites": [["Mg", "2c", "1/3", "2/3", 0], ["Ga", "1a", 0, 0, 0], ["Ga", "6k", 0.3247, 0, 0.3438]], "relaxed_in": "r²SCAN", "starting_structure": "a calculated one from the Alexandria database"}, "ground_state": {"method": "r²SCAN", "program": "our DFT code", "energy_above_hull_meV_per_atom": 127, "magnetic_order": "none"}, "notes_on_the_results": {"notes": ["Within 1.5 eV of the Fermi level the density of states, per eV and atom and averaged over about 0.1 eV, is highest (0.51) at +1.40 eV. Within 1.5 eV of the Fermi level it is lowest (0.30) at −0.05 eV."]}, "run_times": {"this_property": ["Our DFT code, r²SCAN single point with density of states (9 atoms, 294 k-points, 2,156-point k-mesh for the density of states): 14 s on 16 vCPUs (AMD EPYC)."]}}